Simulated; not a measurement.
{"formula": "Co2Ge3Se3", "space_group": "R-3", "property": "relaxed structure and formation energy", "method": {"name": "r²SCAN", "program": "dft", "known_error": "On compounds other than oxides and halides in our tests, it missed measured formation enthalpies by 0.06 eV per atom and volumes by 1.6% on average. Its competing phases and elements may have used any of our builds. Put on one zero, their energies agreed within 0.13 meV per atom in nine of ten, but about one magnetic run in fifty ended in another state."}, "notes": ["The hull is built from a list of measured and predicted phases of these elements, in the same method. Most of those were relaxed by a learned potential and then loosely by DFT, which in a few left the potential's cell as it was.", "In our tests the cohesive energies of 22 transition metals missed by 0.4 eV per atom on average, and a compound carries its elements' errors in proportion.", "A label such as Co1 counts that element's sites, in the structure's order.", "Our list of phases has no other structure of this formula, so none was compared."], "structure": {"cell": {"a": 11.719, "c": 14.382}, "sites": [["Co", "6c", 0, 0, 0.2499], ["Co", "18f", 0.0009, 0.5001, 0.2517], ["Ge", "18f", 0.0039, 0.167, 0.8396], ["Ge", "18f", 0.0575, 0.7864, 0.4433], ["Se", "18f", 0.0186, 0.1803, 0.3344], ["Se", "18f", 0.0541, 0.601, 0.6006]], "relaxed_in": "r²SCAN", "before_relaxation": {"source": "a measured one from the Crystallography Open Database", "space_group": "R3", "cell": {"a": 11.737, "c": 14.374}, "sites": [["Co", "3a", 0, 0, 0], ["Co", "3a", 0, 0, 0.491], ["Co", "9b", 0.0047, 0.4993, 0.4933], ["Co", "9b", 0.0067, 0.5033, 0.0053], ["Ge", "9b", 0.0097, 0.1683, 0.5933], ["Ge", "9b", 0.055, 0.785, 0.189], ["Ge", "9b", 0.126, 0.388, 0.98], ["Ge", "9b", 0.167, 0.68, 0.582], ["Se", "9b", 0.0233, 0.1887, 0.0867], ["Se", "9b", 0.0467, 0.5933, 0.3503], ["Se", "9b", 0.0963, 0.3867, 0.4707], ["Se", "9b", 0.1713, 0.1567, 0.4107]]}}, "values": {"formation_energy_eV_per_atom": -0.319, "energy_above_hull_meV_per_atom": 0, "cohesive_energy_eV_per_atom": 3.9, "band_gap_eV": 0.74, "gap_is_direct": true, "least_direct_gap_eV": 0.74, "density_g_per_cm3": 6.67, "volume_Å3_per_atom": 17.82, "magnetic_order": "none", "dimensions_of_bonding": 3, "is_polar": false, "nearest_neighbours_Å": {"Co–Ge": 2.3, "Co–Se": 2.35}, "neighbours": {"Co1": "3 Ge at 2.32 Å and 3 Se at 2.35 Å", "Co2": "3 Ge (2 at 2.30 and 1 at 2.32 Å) and 3 Se (1 at 2.36, 1 at 2.38 and 1 at 2.39 Å)", "Ge1": "2 Co at 2.30 and 2.32 Å and 3 Se (1 at 2.52, 1 at 2.71 and 1 at 3.11 Å) [GeSe₃, with angles of 85, 87 and 154°; 2 more Se at 3.27 to 3.35 Å]", "Ge2": "2 Co at 2.30 and 2.32 Å and 3 Se (1 at 2.53, 1 at 2.71 and 1 at 3.12 Å) [GeSe₃, with angles of 85, 88 and 156°; 1 more Se at 3.26 Å]", "Se1": "2 Co at 2.35 and 2.39 Å and 3 Ge (1 at 2.53, 1 at 2.71 and 1 at 3.11 Å)", "Se2": "2 Co at 2.36 and 2.38 Å and 3 Ge (1 at 2.52, 1 at 2.71 and 1 at 3.12 Å)"}, "shortest_distances_of_other_pairs_Å": {"Ge–Ge": 3.17}, "lowest_mixture_of_other_formulas": [{"formula": "CoGeSe", "space_group": "Pbca", "share_of_atoms": 0.75, "formation_energy_eV_per_atom": -0.238, "structure_is_by_analogy": true}, {"formula": "GeSe2", "space_group": "P2_1/c", "share_of_atoms": 0.188, "formation_energy_eV_per_atom": -0.317, "structure_is_from": "the Materials Project"}, {"formula": "Ge", "share_of_atoms": 0.062}], "energy_above_that_mixture_meV_per_atom": -80}, "measured": ["The calculation began from the structure of COD 4343784 (Korenstein et al., Inorganic Chemistry 16, 2344, 1977).", "Measured on CoGe1.5Se1.5 (alloy, cubic): density 6.62 g/cm³ (directly measured density).", "Measured on CoGe1.5Se1.5 (alloy, skutterudite-type): density 6.65 g/cm³ (298 K, X-ray diffraction).", "Measured on CoGe1.5Se1.5 (alloy, skutterudite-type, ordered anions, R-3): density 6.65 g/cm³ (298 K, X-ray density).", "Measured on Co2Ge3Se3 (R3): volume 17.86 Å³/atom (diffraction)."], "notes_on_the_results": {"notes": ["DFT reaches this structure both by itself and after a learned potential has taken the relaxation's first steps. No distortion of lower symmetry was looked for, except any that an order of spins or orbitals brings, so the crystal may be unstable against one.", "An atom of Co has a shortest bond of 2.35 Å, against 2.10 in the starting structure.", "The crystal's relaxation began in space group R3 with 32 atoms in the primitive cell, and ended within 0.03 Å of the higher symmetry of space group R-3.", "Through its 3 Se, each Co shares corners with 3 Co (Co–Se–Co 121°) and 9 Ge. Through its 3 Se, each Ge shares an edge with 1 Ge, and corners with 6 Co and 4 Ge (Ge–Se–Ge 65 to 96°).", "The formation energy is relative to ferromagnetic fcc Co (lower in r²SCAN than its usual form), diamond Ge and trigonal Se.", "The relaxed crystal is itself among the listed phases, one from the Materials Project, and the Materials Project or the COD lists a sample in that entry's space group, which needn't be the relaxed crystal's.", "No moments survive from a start with parallel spins.", "The band gap is direct, at Γ. The conduction bands are as low at a point near k = (0.42, −0.17, 0.58), to within 0.01 eV. Here k is in the reciprocal axes of the conventional cell.", "At its size, the gap in r²SCAN is typically 20 to 40% too narrow, by our tests, and can be under half the real one."]}, "run_times": {"relaxation_and_ground_state": ["The learned potential PET-OMat, first guess at the structure, which DFT may not use (32 atoms): 9 s on 4 vCPUs (AMD EPYC).", "r²SCAN single point, 5 runs (32 atoms): from 27 s (3×3×3 k-mesh, spin-polarised) to 51 s (128 k-points) on 16 vCPUs (AMD EPYC), summing to 2.9 min.", "r²SCAN relaxation, 2 runs (32 atoms): 30 s (3×3×3 k-mesh, 5 steps) and 36 s (32 k-points, 7 steps) on 16 vCPUs (AMD EPYC).", "r²SCAN single point with band energies, 5 runs (32 atoms, 54 k-points): from 20 s (bands at 19 k-points) to 49 s (bands at 46 k-points) on 16 vCPUs (AMD EPYC), summing to 2.4 min.", "Together these used 1.7 vCPU-hours."]}}